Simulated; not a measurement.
{"formula": "CaAl9ZrO15(BO3)", "space_group": "P6_3/m", "property": "lattice thermal conductivity", "of": {"temperature_K": 300}, "method": {"name": "the phonons' Boltzmann equation with three-phonon, four-phonon and isotope scattering, and wave-like tunnelling between branches, on forces from r²SCAN", "program": "The DFT code, phono3py 4.13 and FourPhonon 1.3, with our own scripts for the force constants", "known_error": "In our test of r²SCAN near 300 K on 44 crystals that are bonded in three dimensions, it lay typically 13% above single crystals' measured values and 50% above polycrystals', and one in ten was off by a factor of 2."}, "notes": ["The crystal is taken as perfectly ordered, and any mixing of its elements on one kind of site, as in a solid solution, would usually lower the conductivity, and greatly if their masses differ widely.", "The conductivity is a mean over directions, for the perfect lattice as it is at 0 K, whether or not that survives to this temperature.", "The force constants were fitted to the forces in 24 randomly displaced supercells, with Born charges found by perturbation theory with r²SCAN.", "The strongest bonds set the cubic forces' share, which says little of a loosely held atom.", "The carriers' medians are weighted by the heat that each mode carries, and that of the free path needn't be the product of the other two. These medians follow whichever modes still carry the heat, so more scattering can raise them.", "Branches are counted from the lowest at each wavevector.", "The phonons' mesh has 125 wavevectors, and a listed mode's share of the heat is that of all its equivalent wavevectors together. The modes nearest Γ also stand for the longer waves that the mesh misses, so their shares, and those of the lowest frequencies, depend on the mesh.", "Tunnelling between branches is in the conductivity, and is left out of the shares of the heat and of the medians.", "But for a few atoms, the crystal's cell is nearly 3 copies of a smaller one.", "The smaller cell's bands and phonon branches are folded into this one's zone, so a gap may be direct, or a state or mode lie at Γ, only by that folding.", "Wavevectors q are in the reciprocal axes of the conventional cell.", "The remaining notes are on the crystal's structure and ground state.", "The gap in r²SCAN is typically 20 to 30% too narrow, by our tests."], "structure": {"cell": {"a": 8.723, "c": 8.463}, "sites": [["Ca", "2b", 0, 0, 0], ["Al", "6h", 0.005, 0.3371, 0.25], ["Al", "12i", 0.0182, 0.3614, 0.5782], ["Zr", "2c", "1/3", "2/3", 0.25], ["B", "2d", "2/3", "1/3", 0.25], ["O", "6h", 0.1098, 0.781, 0.25], ["O", "6h", 0.5525, 0.3987, 0.25], ["O", "12i", 0.1071, 0.8071, 0.5821], ["O", "12i", 0.118, 0.5229, 0.0927]], "relaxed_in": "r²SCAN", "starting_structure": "a calculated one from the Materials Project"}, "values": {"conductivity_W_per_m_K": 6.4, "conductivity_by_axis_W_per_m_K": {"a": 5.4, "b": 5.4, "c": 8.3}, "isotopically_pure_conductivity_W_per_m_K": 6.5, "conductivity_in_100_nm_grains_W_per_m_K": 4.7, "conductivity_by_axis_within_one_100_nm_grain_W_per_m_K": {"a": 3.9, "b": 3.9, "c": 6.3}, "frequency_below_which_heat_is_carried_in_100_nm_grains_cm-1": {"50%": 114, "90%": 391}, "percent_of_heat_by_the_lowest_three_branches_in_100_nm_grains": 33, "lattice_thermal_diffusivity_mm2_per_s": 2.2, "isochoric_heat_capacity_MJ_per_m3_K": 2.88, "heat_carriers": {"median_free_path_nm": 29, "median_speed_km_per_s": 4.6, "median_lifetime_ps": 6.2, "percent_of_heat_capacity_that_carries_half_the_heat": 0.5}, "frequency_below_which_heat_is_carried_cm-1": {"50%": 105, "90%": 336}, "percent_of_heat_by_frequency_cm-1": {"0 to 50": 17, "50 to 100": 31, "100 to 150": 27, "150 to 200": 8, "200 to 250": 3, "250 to 300": 2, "300 to 350": 3, "350 to 400": 2, "400 to 450": 3, "over 450": 4}, "percent_of_heat_by_branch": {"1": 8, "2": 18, "3": 12, "4": 20, "5": 13, "6": 4, "7 to 180": 24}, "modes_that_carry_the_most_heat": [{"branch": 4, "at": "q = (1/5, 0, 0)", "equivalent_wavevectors": 6, "frequency_cm-1": 87, "speed_km_per_s": 9.3, "lifetime_ps": 11, "percent_of_heat": 11.9}, {"branch": 5, "at": "q = (1/5, 0, 1/5)", "equivalent_wavevectors": 12, "frequency_cm-1": 114, "speed_km_per_s": 8.7, "lifetime_ps": 6.3, "percent_of_heat": 9.8}, {"branch": 2, "at": "q = (1/5, 0, 0)", "equivalent_wavevectors": 6, "frequency_cm-1": 49, "speed_km_per_s": 5.4, "lifetime_ps": 17, "percent_of_heat": 6.1}, {"branch": 2, "at": "q = (1/5, 0, 1/5)", "equivalent_wavevectors": 12, "frequency_cm-1": 65, "speed_km_per_s": 5.1, "lifetime_ps": 11, "percent_of_heat": 6.0}, {"branch": 1, "at": "q = (0, 0, 1/5)", "equivalent_wavevectors": 2, "frequency_cm-1": 43, "speed_km_per_s": 5.4, "lifetime_ps": 35, "percent_of_heat": 4.1}, {"branch": 2, "at": "q = (0, 0, 1/5)", "equivalent_wavevectors": 2, "frequency_cm-1": 43, "speed_km_per_s": 5.4, "lifetime_ps": 35, "percent_of_heat": 4.1}, {"branch": 3, "at": "q = (1/5, 0, 1/5)", "equivalent_wavevectors": 12, "frequency_cm-1": 76, "speed_km_per_s": 4.6, "lifetime_ps": 6.6, "percent_of_heat": 2.9}, {"branch": 1, "at": "q = (1/5, 0, 0)", "equivalent_wavevectors": 6, "frequency_cm-1": 44, "speed_km_per_s": 3.8, "lifetime_ps": 15, "percent_of_heat": 2.7}], "heat_capacity_weighted_anharmonic_linewidth_percent_of_frequency": 1.3, "cubic_forces_at_classical_thermal_displacements_percent_of_harmonic": 11, "four_phonon_percent_of_heat_carrying_phonons_scattering": 4, "tunnelling_percent_of_conductivity": 16}, "ground_state": {"method": "r²SCAN", "program": "dft", "energy_above_hull_meV_per_atom": 0, "magnetic_order": "none"}, "notes_on_the_results": {"notes": ["The conductivity would be 5% higher without four-phonon scattering, and unchanged in the relaxation-time approximation.", "Our own correction for the longest sound waves, which phono3py's mesh samples poorly, gives 16% of the conductivity.", "The grains' walls are taken to scatter every phonon. The conductivity in grains includes 1.1 W/(m K) of tunnelling, which was calculated again with the walls' scattering added to the modes' widths. The values by axis within one grain include tunnelling.", "Tunnelling isn't calculated again for the mean values without four-phonon scattering and with one isotope of each element, but is held at 1.1 W/(m K).", "By the fitted force constants, the lowest optical mode at Γ is 57 cm⁻¹, moving the atoms mostly along c, with 90% of its kinetic energy on Ca; and the lowest mode of the waves that double the cell, at M, is 56 cm⁻¹, moving the atoms mostly along c, with 96% of its kinetic energy on Ca. A mode can be low because its atoms are heavy, so these shares needn't show which atom is held most loosely.", "A separate calculation of its harmonic spectrum, by frozen waves, found no imaginary mode at its own wavevectors.", "The remaining notes are on the crystal's structure and ground state.", "The crystal's relaxation began in space group P6_3 with 60 atoms in the primitive cell, and ended within 0.03 Å of the higher symmetry of space group P6_3/m."]}, "run_times": {"this_property": ["Drawing of randomly displaced supercells: 4 s on 4 vCPUs (Intel Xeon).", "r²SCAN single point, 28 runs: from 12 s (180 atoms, 2 k-points) to 56 s (300 atoms, 4 k-points) on 16 vCPUs (AMD EPYC), summing to 12 min.", "r²SCAN DFPT permittivity and Born charges with their ground state (60 atoms, 3×3×3 k-mesh, further k-points of its own for the field's response): 32 s on 16 vCPUs (AMD EPYC).", "phono3py and FourPhonon, phonon Boltzmann transport with three-phonon scattering and randomly sampled four-phonon processes, after a fit of force constants to given forces (60 atoms, 125 three-phonon q-points): 15 min on 16 vCPUs (AMD EPYC).", "Together these used 7.3 vCPU-hours."]}}